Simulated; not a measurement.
{"formula": "HgMn(SeCN)4", "space_group": "I-4", "property": "relaxed structure and formation energy", "method": {"name": "r²SCAN", "program": "dft", "known_error": "On compounds other than oxides and halides in our tests, it missed measured formation enthalpies by 0.06 eV per atom and volumes by 1.6% on average. Its competing phases and elements may have used any of our builds. Put on one zero, their energies agreed within 0.13 meV per atom in nine of ten, but about one magnetic run in fifty ended in another state."}, "notes": ["The values with spin–orbit coupling rest on a further run, with no atom moved and the spins started along c. All the others leave it out.", "The hull is built from a list of measured and predicted phases of these elements, in the same method. Most of those were relaxed by a learned potential and then loosely by DFT, which in a few left the potential's cell as it was.", "In our tests the cohesive energies of 22 transition metals missed by 0.4 eV per atom on average, and a compound carries its elements' errors in proportion.", "Our list of phases has no other structure of this formula, so none was compared.", "Its gap is called direct or indirect in the zone of the magnetic cell, which is twice as large as the crystal's primitive cell and folds its bands.", "r²SCAN can choose the wrong magnetic order, or give one to a crystal that really has none."], "caution": "Some of these results are doubtful; see the notes after them.", "values": {"formation_energy_eV_per_atom": 0.143, "energy_above_hull_meV_per_atom": 329, "cohesive_energy_eV_per_atom": 4.39, "band_gap_eV": 2.43, "gap_is_direct": false, "least_direct_gap_eV": 2.61, "density_g_per_cm3": 3.54, "volume_Å3_per_atom": 22.63, "magnetic_order": "antiferromagnetic", "kind_of_order_is_decided_in_this_method": true, "net_moment_μB_per_formula_unit": 0.0, "formation_energy_with_spin_orbit_eV_per_atom": 0.142, "band_gap_with_spin_orbit_eV": 2.41, "dimensions_of_bonding": 3, "is_polar": false, "nearest_neighbours_Å": {"C–N": 1.17, "C–Se": 1.79, "Mn–N": 2.03, "Hg–Se": 2.71}, "neighbours": {"Hg": "4 Se at 2.71 Å [HgSe₄ tetrahedron]", "Mn": "4 N at 2.03 Å [MnN₄ tetrahedron]", "C": "1 N at 1.17 Å and 1 Se at 1.79 Å (N–C–Se 179°)", "N": "1 C at 1.17 Å and 1 Mn at 2.03 Å (C–N–Mn 177°)", "Se": "1 C at 1.79 Å and 1 Hg at 2.71 Å (C–Se–Hg 94°)"}, "lowest_mixture_of_other_formulas": [{"formula": "N2", "space_group": "Pa-3", "share_of_atoms": 0.286, "formation_energy_eV_per_atom": -0.016, "structure_is_from": "the Materials Project"}, {"formula": "C", "share_of_atoms": 0.286}, {"formula": "MnSe2", "space_group": "P-3m1", "share_of_atoms": 0.214, "formation_energy_eV_per_atom": -0.675, "structure_is_by_analogy": true}, {"formula": "HgSe", "space_group": "P3_221", "share_of_atoms": 0.143, "formation_energy_eV_per_atom": -0.261, "structure_is_from": "the Materials Project"}, {"formula": "Se", "share_of_atoms": 0.071}], "energy_above_that_mixture_meV_per_atom": 329}, "measured": ["Measured at 295 K: a = 11.454 Å and c = 4.580 Å (Wang et al., Acta Crystallographica E, 2007; COD 2212298). The relaxed volume is 5.5% larger. In the measured cell, the relaxed fractional coordinates put every atom within 0.12 Å of its measured place.", "Measured: volume 21.46 Å³/atom (295 K, diffraction)."], "structure": {"cell": {"a": 11.47, "c": 4.817}, "sites": [["Hg", "2a", 0, 0, 0], ["Mn", "2c", 0, 0.5, 0.25], ["C", "8g", 0.0728, 0.2792, 0.885], ["N", "8g", 0.0448, 0.361, 0.0123], ["Se", "8g", 0.1184, 0.1555, 0.6852]], "relaxed_in": "r²SCAN", "before_relaxation": {"source": "a measured one from the Crystallography Open Database", "space_group": "I-4", "cell": {"a": 11.454, "c": 4.58}, "sites": [["Hg", "2a", 0, 0, 0], ["Mn", "2c", 0, 0.5, 0.25], ["C", "8g", 0.0803, 0.2759, 0.88], ["N", "8g", 0.0504, 0.3585, 0.002], ["Se", "8g", 0.1258, 0.1483, 0.6829]]}}, "notes_on_the_results": {"notes": ["DFT reaches this structure both by itself and after a learned potential has taken the relaxation's first steps. No distortion of lower symmetry was looked for, except any that an order of spins or orbitals brings, so the crystal may be unstable against one.", "The lowest orders that were compared lie within 1 meV per magnetic atom of each other, so in this method the crystal would order only below about 10 K, if at all, unless other pairs of spins couple more strongly.", "Its volume ends 5% larger than in the measured structure from which it began, which is beyond the usual error.", "The formation energy is relative to solid Hg, antiferromagnetic δ-Mn (lower in r²SCAN than its usual form), graphite, N₂ molecules and trigonal Se.", "The MnSe₂ in the mixture lies 46 meV per atom below a measured form, which is in space group Pa-3 (COD 1010097).", "The HgSe in the mixture lies 5 meV per atom below its usual form, which is in space group F-43m (COD 9000047).", "Without a U, the gap in r²SCAN of a compound with moments on an open d shell can be several times too narrow."]}, "run_times": {"relaxation_and_ground_state": ["r²SCAN single point, 5 runs (14 atoms, spin-polarised): from 16 s (48 k-points, light settings) to 19 s (45 k-points) on 4 vCPUs (AMD EPYC), summing to 86 s.", "r²SCAN single point, 5 runs (spin-polarised): from 11 s (28 atoms, 24 k-points, light settings) to 33 s (28 atoms, 80 k-points) on 16 vCPUs (AMD EPYC), summing to 91 s.", "r²SCAN relaxation, 3 runs (14 atoms, spin-polarised): from 10 s (45 k-points, 2 steps) to 23 s (24 k-points, 8 steps) on 16 vCPUs (AMD EPYC), summing to 50 s.", "r²SCAN single point with band energies, 3 runs (28 atoms, spin-polarised): from 15 s (15 k-points, bands at 11 k-points) to 60 s (80 k-points, bands at 38 k-points) on 16 vCPUs (AMD EPYC), summing to 2.0 min.", "r²SCAN+SOC single point with band energies (28 atoms, 15 k-points, bands at 11 k-points): 39 s on 16 vCPUs (AMD EPYC).", "Together these used 85 vCPU-minutes."]}}